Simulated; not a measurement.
{"formula": "Sc6Ga2Al", "space_group": "Immm", "property": "magnetic ground state among collinear orders", "method": {"name": "r²SCAN", "program": "dft", "known_error": "On metals with no moment on V to Ni or in an f shell in our tests, it told rightly whether a magnet has a net moment or is an antiferromagnet in 4 of 7, gave moments to 7 of 18 that have no magnetic order, and made weak magnets' moments several times too large. Its competing phases and elements may have used any of our builds. Put on one zero, their energies agreed within 0.13 meV per atom in nine of ten, but about one magnetic run in fifty ended in another state."}, "structure": {"cell": {"a": 8.822, "b": 8.966, "c": 9.856}, "sites": [["Sc", "8l", 0, 0.2049, 0.1799], ["Sc", "8m", 0.3026, 0, 0.2435], ["Sc", "8n", 0.3175, 0.2755, 0], ["Ga", "4e", 0.1554, 0, 0], ["Ga", "4i", 0, 0, 0.3757], ["Al", "2b", 0, 0.5, 0.5], ["Al", "2d", 0.5, 0, 0.5]], "relaxed_in": "r²SCAN", "starting_structure": "a calculated one from the Alexandria database"}, "values": {"magnetic_order": "none", "kind_of_order_is_decided_in_this_method": true, "net_moment_μB_per_formula_unit": 0.0}, "ground_state": {"method": "r²SCAN", "program": "dft", "energy_above_hull_meV_per_atom": 23}, "notes_on_the_results": {"notes": ["No lower state came from starting with parallel or opposed spins."]}}